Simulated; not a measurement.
{"formula": "NbPdGe", "space_group": "Pnma", "property": "relaxed structure and formation energy", "method": {"name": "r²SCAN", "program": "dft", "known_error": "On alloys and other crystals with few anions or none in our tests, it missed measured formation enthalpies by 0.05 eV per atom and volumes by 1.5% on average. Its competing phases and elements may have used any of our builds. Put on one zero, their energies agreed within 0.13 meV per atom in nine of ten, but about one magnetic run in fifty ended in another state."}, "notes": ["A learned potential took the relaxation's first steps, and DFT finished it. No distortion of lower symmetry was looked for, except any that an order of spins or orbitals brings, so the crystal may be unstable against one.", "The hull is built from a list of measured and predicted phases of these elements, in the same method. Most of those were relaxed by a learned potential and then loosely by DFT, which in a few left the potential's cell as it was.", "In our tests the cohesive energies of 22 transition metals missed by 0.4 eV per atom on average, and a compound carries its elements' errors in proportion.", "The states at the Fermi level are averaged over about 0.1 eV.", "The formation energy is relative to bcc Nb, fcc Pd (ferromagnetic in r²SCAN, unlike the real metal; the moments lower that metal by about 10 meV per Pd atom) and diamond Ge.", "Our list of phases has no other structure of this formula, so none was compared."], "structure": {"cell": {"a": 6.554, "b": 3.809, "c": 7.624}, "sites": [["Nb", "4c", 0.0288, 0.25, 0.1604], ["Pd", "4c", 0.1485, 0.25, 0.5619], ["Ge", "4c", 0.2679, 0.25, 0.8668]], "relaxed_in": "r²SCAN", "before_relaxation": {"source": "a calculated one, made by putting other elements into a structure from the Materials Project or the Crystallography Open Database and relaxing it with the learned potential PET-OMat", "space_group": "Pnma", "cell": {"a": 6.48, "b": 3.881, "c": 7.711}, "sites": [["Nb", "4c", 0.0313, 0.25, 0.167], ["Pd", "4c", 0.1469, 0.25, 0.5611], ["Ge", "4c", 0.2618, 0.25, 0.8687]]}}, "values": {"formation_energy_eV_per_atom": -0.52, "energy_above_hull_meV_per_atom": 14, "cohesive_energy_eV_per_atom": 5.32, "band_gap_eV": 0.0, "states_at_fermi_level_per_eV_per_atom": 0.56, "unenhanced_sommerfeld_coefficient_mJ_per_K2_per_mol_of_atoms": 1.32, "density_g_per_cm3": 9.49, "volume_Å3_per_atom": 15.86, "magnetic_order": "none", "dimensions_of_bonding": 3, "is_polar": false, "nearest_neighbours_Å": {"Pd–Ge": 2.45, "Nb–Ge": 2.73}, "neighbours": {"Nb": "5 Ge (3 at 2.73 and 2 at 2.81 Å), 6 Pd at 2.94 to 3.16 Å and 4 Nb (2 at 3.12 and 2 at 3.55 Å)", "Pd": "4 Ge (1 at 2.45, 2 at 2.48 and 1 at 2.55 Å), 2 Pd at 2.88 Å and 6 Nb at 2.94 to 3.16 Å [distorted cuboctahedron]", "Ge": "4 Pd (1 at 2.45, 2 at 2.48 and 1 at 2.55 Å) and 5 Nb (3 at 2.73 and 2 at 2.81 Å)"}, "shortest_distances_of_other_pairs_Å": {"Ge–Ge": 3.73}, "lowest_mixture_of_other_formulas": [{"formula": "Nb5Ge3", "space_group": "I4/mcm", "share_of_atoms": 0.508, "formation_energy_eV_per_atom": -0.555, "structure_is_from": "Alexandria"}, {"formula": "Pd2Ge", "space_group": "P-62m", "share_of_atoms": 0.429, "formation_energy_eV_per_atom": -0.522, "structure_is_from": "the Materials Project"}, {"formula": "NbPd3", "space_group": "Pmmn", "share_of_atoms": 0.064, "formation_energy_eV_per_atom": -0.442, "structure_is_from": "the Materials Project"}], "energy_above_that_mixture_meV_per_atom": 14}, "notes_on_the_results": {"notes": ["The relaxed crystal is itself among the listed phases, one built by analogy with a form of NbPtGe.", "No lower state came from starting with parallel or opposed spins."]}, "run_times": {"relaxation_and_ground_state": ["The learned potential PET-MAD, first guess at the structure, which DFT may not use (12 atoms): 14 s on 4 vCPUs (AMD EPYC).", "r²SCAN single point, 12 runs: from 6 s (12 atoms, 168 k-points, light settings) to 65 s (24 atoms, 96 k-points, spin-polarised, light settings) on 4 vCPUs, summing to 6.8 min.", "r²SCAN relaxation (12 atoms, 200 k-points, 7 steps): 39 s on 4 vCPUs (Intel Xeon 6975P-C).", "r²SCAN single point with band energies (12 atoms, 240 k-points, bands at 204 k-points): 24 s on 4 vCPUs (Intel Xeon 6975P-C).", "Together these used 32 vCPU-minutes."]}}